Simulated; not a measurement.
{"formula": "Os", "space_group": "P6_3/mmc", "property": "relaxed structure and ground state", "method": {"name": "r²SCAN0", "program": "dft", "in_general": "The crystal is relaxed with density functional theory in a plane-wave PAW code, using r²SCAN0, a hybrid of r²SCAN with a quarter of exact exchange, with spin. DFT starts from a learned potential's guess (PET-MAD or PET-OMat) where that lies near the starting structure, and from the starting structure too where the guess goes far. A few collinear magnetic orders are tried wherever a moment survives, and the relaxation keeps the starting symmetry unless such an order lowers it. All this is at 0 K, for perfectly ordered crystals, without zero-point energy, spin–orbit coupling, a Hubbard U or long-range dispersion forces. Here r²SCAN relaxes each crystal first and searches its magnetic orders. r²SCAN0 then relaxes it again on a coarser k-mesh, and its energy is corrected to the usual mesh by the change that r²SCAN shows between the two. In HSE06, where we tested it, that leaves an error of about 2 meV per atom in an insulator, and up to 20 in a metal. Where both functionals give a crystal no moments and a gap of over 0.15 eV, and r²SCAN shows that the coarser mesh displaces its structure, that is corrected in the same way."}, "notes": ["r²SCAN0 began from r²SCAN's result, and ran on a coarser k-mesh. Its energy is corrected to the usual mesh by the change that r²SCAN shows between the two, which in a metal leaves it uncertain by 5 to 20 meV per atom."], "values": {"volume_Å3_per_atom": 13.67, "density_g_per_cm3": 23.11, "formation_energy_eV_per_atom": 0.0, "band_gap_eV": 0.0, "magnetic_order": "none"}, "structure": {"cell": {"a": 2.718, "c": 4.273}, "sites": [["Os", "2c", "1/3", "2/3", 0.25]], "relaxed_in": "r²SCAN0", "starting_structure": "a measured one from the Crystallography Open Database", "before_relaxation": {"space_group": "P6_3/mmc", "cell": {"a": 2.734, "c": 4.32}, "sites": [["Os", "2c", "1/3", "2/3", 0.25]]}}, "measured": ["Measured at an unlisted temperature: a = 2.734 Å and c = 4.320 Å (Zapiski Vserossijskogo Mineralogicheskogo Obshchestva 127, 41, 1998; COD 9017843). The relaxed volume is 2.2% smaller."], "notes_on_the_results": {"notes": ["Relaxed Os: space group P6_3/mmc, 2 atoms in the primitive cell, 13.67 Å³ per atom, 23.11 g/cm³", "Neighbours: Os has 12 Os (6 at 2.65 and 6 at 2.72 Å) [anticuboctahedron].", "Formation energy: 0.000 eV per atom, from hcp Os (space group P6_3/mmc).", "Magnetism: no moments. No lower state with moments came from a search in r²SCAN, or from a start with high spins in r²SCAN0.", "r²SCAN had relaxed the crystal to 14.01 Å³ per atom.", "Band gap (r²SCAN0): none, so it is a metal."]}, "run_times": {"this_calculation": ["r²SCAN single point, 5 runs (2 atoms): from 2 s (1,764 k-points) to 16 s (2,250 k-points, spin-polarised, light settings) on 4 vCPUs (Intel Xeon), summing to 33 s.", "r²SCAN relaxation, 2 runs (2 atoms, 4 steps): 20 s (3,888 k-points) and 33 s (8,640 k-points) on 4 vCPUs (Intel Xeon).", "r²SCAN0 single point, 3 runs (2 atoms, 1,764 k-points): from 61 s to 71 s (spin-polarised) on 16 vCPUs, summing to 3.4 min.", "r²SCAN0 relaxation (2 atoms, 1,764 k-points, 5 steps): 92 s on 16 vCPUs (AMD EPYC).", "Together these used 84 vCPU-minutes."]}}